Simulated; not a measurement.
{"formula": "WRhPt", "space_group": "Imm2", "property": "optical response and colour of a metal", "method": {"name": "r²SCAN", "program": "dft", "known_error": "In our tests on 21 metals, its reflectance near 633 nm missed the measured one by 4 percentage points in the median, but by 19 to 28 in copper, TiN and AuAl₂, and in an earlier test by 38 in VN."}, "notes": ["The spectrum is that of independent particles, without local fields or spin–orbit coupling. The free electrons' damping isn't calculated, but taken as 0.1 eV. The transitions between bands are smeared by 0.1 eV, and their lifetimes, which would smooth peaks and dips, are left out.", "A reflectance is a flat surface's at normal incidence, and the colour is that of its mirror reflection in daylight. They and ε are means over polarisations. The film is free-standing and has that mean ε, and the sunlight is AM1.5G. The sphere is far smaller than the wavelength, and a value for a range is a mean over photon energy. The dip is the lowest clear local minimum from 390 to 750 nm, and its place is only rough.", "The lowest plasmon is taken as the first energy at which ε₁ rises through zero with an ε₂ under 2, or under 5 if that zero is sharp."], "structure": {"cell": {"a": 2.744, "b": 3.874, "c": 8.316}, "sites": [["W", "2a", 0, 0, 0], ["Rh", "2a", 0, 0, 0.3414], ["Pt", "2a", 0, 0, 0.6686]], "relaxed_in": "r²SCAN", "starting_structure": "a calculated one from the Alexandria database"}, "values": {"unscreened_plasma_energy_of_free_electrons_eV": 6.45, "least_unscreened_plasma_energy_over_polarisations_eV": 4.11, "polarisation_of_plasmon_and_onset": "along a", "lowest_plasmon_eV": null, "interband_onset_eV": null, "reflectance_percent": {"450 nm": 62, "550 nm": 60, "633 nm": 59, "650 nm": 59}, "permittivity_at_633_nm": {"ε1": 12, "ε2": 34}, "dip_in_reflectance": {"wavelength_nm": 670, "reflectance_percent": 59}, "interband_ε2": {"0.5 eV": 30, "0.75 eV": 29, "1 eV": 28, "1.25 eV": 32, "1.5 eV": 32, "2 eV": 35, "3 eV": 36, "5 eV": 9.5}, "colour_CIELAB": {"L*": 82, "a*": 0, "b*": -2, "C*": 2}, "sunlight_absorbed_by_an_opaque_piece_percent": 36, "daylight_through_a_10_nm_film_percent": 11, "width_of_hyperbolic_range_eV": 0.0, "absorption_of_a_small_sphere_in_water_um2_per_um3": {"400 to 700 nm": 7.1, "700 to 1350 nm": 3.3}, "mean_interband_ε2_from_800_to_2500_nm": 30}, "ground_state": {"method": "r²SCAN", "program": "dft", "energy_above_hull_meV_per_atom": 0, "magnetic_order": "none"}, "notes_on_the_results": {"notes": ["The free electrons' plasma energy is 6.45 eV (8.6 along a, 5.8 along b and 4.1 along c). The plasmon is given for light polarised along a, where the crystal conducts best. That polarisation's ε₁ first rises through zero at 1.82 eV, but with an ε₂ of 26 that is too damped to count as a plasmon. That polarisation has no plasmon up to 24 eV.", "Up to 8 eV, the mean ε₂ of the transitions between bands has a local peak of 38 at 2.8 eV. For light polarised along a, the ε₂ of the transitions between bands is already over 1 at 0.3 eV, the lowest energy that is looked at, so no onset is given.", "At 633 nm, depending on the polarisation, it reflects 59% along a, 58% along b and 61% along c, a contrast of 4 points by the unrounded values.", "The absorption of a small sphere of it in water has no strong, clear peak between 0.5 and 5 eV, but rises to 47 μm² per μm³ by 5 eV. The sphere's plasmon needs ε₁ near −3.5 and a small ε₂.", "From 0.57 eV to 1.81 eV, ε₁ is negative for one polarisation and positive for another, and that is the widest of several such stretches. But to count as hyperbolic it has to be larger in size than ε₂ in both, and no such range is 0.05 eV wide. Within that stretch it comes nearest at 1.13 eV, where ε is −27 + 32i along a, 15 + 38i along b and 24 + 28i along c."]}, "run_times": {"this_property": ["r²SCAN single point with independent-particle optics (3 atoms, 1,296 k-points, 56 bands, k·p interpolation between the k-points): 69 s on 4 vCPUs (AMD EPYC)."]}}